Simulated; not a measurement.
{"formula": "Zr6GaBi2", "space_group": "P-62m", "property": "orbital make-up of the electronic states", "method": {"name": "r²SCAN, with Löwdin's projections of the states", "program": "our DFT code", "known_error": "In our tests on 61 crystals, our DFT code and VASP agreed within 0.05 eV on a centre and 1 point on a share nine times in ten, but another choice of orbitals often changes a share by 10 to 60% of itself, and typically moves a centre by 0.1 eV, or by 0.3 for an early metal's d and 0.7 for a metal's p."}, "notes": ["Our DFT code projects the states on free atoms' orbitals, made orthogonal by Löwdin's method, and our own script averages over energy, so counts and shares are approximate.", "A shell's centre is the mean energy of the middle 80% of its filled states, over all its element's atoms, and its marks are the means around their 10% and 90% points. Its count includes its share of the bonds, so a formally empty shell has one too.", "Energies are from the Fermi level, and states are counted down to −17 eV. A shell may have gaps between its marks, so its centre is a mean and needn't be a level. Weight in a distant band can pull a mark far out, and the centre too.", "Densities of states are of both spins, and are converged to about 5%, except beside narrow peaks and in dips. Those at the Fermi level are averaged over about 0.1 eV, so beside a steep edge they take in its tail.", "The rest of the states lies in shells that aren't named, such as most elements' outer s, or in no orbital, as between the atoms. Most metals' empty p shells aren't projected on, so their neighbours' counts and shares take in part of that weight.", "These states are calculated without spin–orbit coupling, which would split Bi 6p."], "structure": {"cell": {"a": 7.709, "c": 3.996}, "sites": [["Zr", "3f", 0.3941, 0, 0], ["Zr", "3g", 0.7613, 0, 0.5], ["Ga", "1a", 0, 0, 0], ["Bi", "2d", "1/3", "2/3", 0.5]], "relaxed_in": "r²SCAN", "starting_structure": "a calculated one from the Open Quantum Materials Database"}, "values": {"filled_shells": {"Zr 4d": {"electrons_per_atom": 3.1, "centre_eV": -1.55, "lower_mark_eV": -4.5, "upper_mark_eV": -0.4}, "Ga 4s": {"electrons_per_atom": 1.1, "centre_eV": -6.78, "lower_mark_eV": -7.2, "upper_mark_eV": -4.6}, "Ga 4p": {"electrons_per_atom": 2.5, "centre_eV": -2.1, "lower_mark_eV": -3.8, "upper_mark_eV": -0.9}, "Bi 6s": {"electrons_per_atom": 1.6, "centre_eV": -11.77, "lower_mark_eV": -12.2, "upper_mark_eV": -10.4}, "Bi 6p": {"electrons_per_atom": 3.6, "centre_eV": -3.5, "lower_mark_eV": -4.8, "upper_mark_eV": -1.7}}, "states_at_the_fermi_level_per_eV_per_atom": 0.33, "mean_states_per_eV_per_atom_in_ranges_from_the_fermi_level": {"−1.5 to 0 eV": 0.98, "−0.3 to 0 eV": 0.47, "0 to 0.3 eV": 0.27, "0 to 1.5 eV": 0.72}, "shares_at_the_fermi_level_percent": {"Zr 4d": 88, "Bi 6p": 5, "Ga 4p": 2, "the rest": 4}, "states_at_the_fermi_level_per_eV_per_atom_of_its_element": {"Zr 4d": 0.44, "Ga 4s": 0.005, "Ga 4p": 0.066, "Bi 6s": 0.002, "Bi 6p": 0.079}}, "ground_state": {"method": "r²SCAN", "program": "our DFT code", "energy_above_hull_meV_per_atom": 0, "magnetic_order": "none"}, "notes_on_the_results": {"notes": ["Within 1.5 eV of the Fermi level the density of states, per eV and atom and averaged over about 0.1 eV, is highest (1.98) at −0.85 eV. It stays above half of that from −1.23 to −0.53 eV. Within 1.5 eV of the Fermi level it is lowest (0.15) at the lower end of that range."]}, "run_times": {"this_property": ["Our DFT code, r²SCAN single point with density of states (9 atoms, 324 k-points, 1,700-point k-mesh for the density of states): 28 s on 16 vCPUs (AMD EPYC)."]}}